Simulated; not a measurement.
{"formula": "InPuSn2Br8", "space_group": "P-1", "property": "Mössbauer parameters", "of": {"nucleus": "119Sn"}, "method": {"name": "r²SCAN", "program": "dft", "known_error": "In our tests its isomer shifts missed 27 measured ones by 0.12 mm/s on average, and its splittings were typically a quarter off, and too large for tin(II)."}, "notes": ["The parameters are for atoms at rest. Velocities are for the γ ray of 23.87 keV. They are calculated without the U, on the structure and in the magnetic order that r²SCAN+U gave. The splitting has the sign of eQVzz, for the excited level's tabulated quadrupole moment Q of −132 mb (Stone, IAEA, INDC(NDS)-0833, 2021).", "The hyperfine field rests on the calculated magnetic order, leaves out its orbital and dipolar parts, and isn't given as a value. At Sb in Pd₂MnSb it was 15% too large (Phys. Rev. C 13, OSTI 7362589).", "The isomer shift is against CaSnO₃ or SnO₂, from the density at the nucleus by a straight line that is fitted to the measured shifts of 27 sites. How well it ranks similar crystals hasn't been tested.", "Spin–orbit coupling is left out, which can move the gradients at and beside In, Pu and Sn. In our tests it moved some heavy elements' by next to nothing, and Bi's in Bi₂Se₃ by over half.", "The gradients are those of the magnetic state, whose order, uneven filling of the orbitals or slight distortion can give a site a gradient or an asymmetry that the structure's symmetry forbids.", "The remaining notes are on the crystal's structure and ground state.", "r²SCAN+U can choose the wrong magnetic order, or give one to a crystal that really has none."], "caution": "The crystal's structure or ground state is in some doubt; see the notes after the results.", "structure": {"cell": {"a": 6.663, "b": 7.193, "c": 9.379, "alpha": 86.19, "beta": 88.01, "gamma": 89.04}, "sites": [["In", "1a", 0, 0, 0], ["Pu", "1b", 0, 0, 0.5], ["Sn", "2i", 0.497, 0.5086, 0.755], ["Br", "2i", 0.2338, 0.8307, 0.2768], ["Br", "2i", 0.2446, 0.3326, 0.4695], ["Br", "2i", 0.2608, 0.8642, 0.725], ["Br", "2i", 0.2646, 0.3656, 0.0471]], "relaxed_in": "r²SCAN+U (U = 1 eV on Pu)", "starting_structure": "a calculated one from the Alexandria database"}, "values": {"sites": {"Sn": {"isomer_shift_mm_per_s": 3.99, "quadrupole_splitting_mm_per_s": 0.92, "Vzz_1e21_V_per_m2": -11.1, "asymmetry": 0.19, "Vzz_axis": "towards a neighbouring Br", "contact_hyperfine_field_T": null}}}, "ground_state": {"method": "r²SCAN+U", "program": "dft", "energy_above_hull_meV_per_atom": 41, "magnetic_order": "ferromagnetic", "kind_of_order_is_decided_in_this_method": false}, "notes_on_the_results": {"notes": ["At Sn the calculation gives a contact hyperfine field of −4.0 T, counted as positive along the crystal's net spin moment.", "By Löwdin's projections, Sn's valence shell holds 1.92 s and 1.43 p electrons, of which the p orbital along the axis of Vzz holds 0.52 electrons, and the two across it 0.45 each on average. These counts move charge from anions to cations, so they compare only between sites with like neighbours, and to about 0.03 electron. In our tests an imbalance of under 0.2 electron followed the gradient poorly. In a few test crystals an s electron was worth about +3.6 mm/s of shift, and a p electron −0.4.", "The remaining notes are on the crystal's structure and ground state.", "The crystal's relaxation moved far from the starting structure.", "The crystal's relaxation began in space group P2/m with 12 atoms in the primitive cell, and didn't keep that symmetry.", "The ground state's moments on plutonium are the spins alone, without the orbital moments that spin–orbit coupling brings. The real moments on plutonium, and their order, may be quite different, or they may vanish.", "The magnetic order is undecided, since the lowest states are too close to rank with confidence.", "The gap depends on the order: in r²SCAN+U and on the same k-points, another state, with opposed spins and no net moment, has a gap that is 0.06 eV wider.", "The electrons with a U may settle in several states, and this is the lowest that a search found in this cell. An order of f orbitals can distort a crystal far more here than it really does."]}, "run_times": {"this_property": ["r²SCAN single point (12 atoms, 24 k-points, spin-polarised): 1.8 min on 4 vCPUs (Intel Xeon).", "r²SCAN single point, 2 runs (12 atoms, 90 k-points, spin-polarised): 38 to 52 s each on 16 vCPUs.", "r²SCAN single point with electric field gradients (12 atoms, 90 k-points, spin-polarised): 91 s on 16 vCPUs (Intel Xeon).", "Together these used 55 vCPU-minutes."]}}